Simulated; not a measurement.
{"series": "exchange with a surface group, as the site's atoms change (reaction: SiH₂Cl₂(g) + Cl* → H* + SiHCl₃(g); crystal: Ge; face: (001)-2×1; cover of the other sites: Cl)", "what_changes": "the site's atoms", "about": "These values are gathered from the members' own records, and the series may have further members that aren't given here. A pair of members is compared in the methods that have both. The methods disagree on it if two put it in opposite orders, each by more than any stated margin, and it's otherwise too close to tell if one is within that margin. Signs are counted likewise. A percentage is null where the mean size is within the margin. Agreement between methods doesn't show that they're right.", "quantities": [{"quantity": "the barrier from the lowest earlier minimum on the surface to the saddle, in eV", "methods_and_checks": ["Plane-wave PAW DFT on slabs in the DFT code, with no zero-point terms. A learned potential proposed the structures, r²SCAN+rVV10 converged them, and any other method is a single point on those. This sort of step hasn't been checked against measurements. Where 17 of our saddles' energies from the gas were set against experiments, mostly for small molecules on silicon and metals, r²SCAN+rVV10 was off by 0.38 eV on average (70% of their mean size), and too low in 16. On the same structures the error was 0.30 eV (55%) in rev-vdW-DF2, 0.28 eV (51%) in RPBE. RPBE has no dispersion term, so can put a state that dispersion binds, as it does a large adsorbed molecule, far too high. The methods' agreement is therefore also counted without it. A value “on a cluster” is a hybrid's on the slab, corrected to the named method on a cluster that is cut from it, and so isn't independent of that hybrid's."], "members": [{"member": "at a surface Ge atom", "r²SCAN+rVV10": 1.33, "CCSD(T) on a cluster": 1.5, "HSE06-D3(BJ)": 1.31, "rev-vdW-DF2": 1.25, "RPBE": 1.89, "ωB97M-V": 1.42}, {"member": "at a surface Sn atom next to Ge", "r²SCAN+rVV10": 1.22, "CCSD(T) on a cluster": 1.46, "HSE06-D3(BJ)": 1.23, "rev-vdW-DF2": 1.18, "RPBE": 1.45, "ωB97M-V": 1.44}], "agreement": {"margin": 0.03, "all methods but CCSD(T) on a cluster and RPBE": {"on_each_member's_sign": {"agree": 2, "disagree": 0}, "on_each_pair's_order": {"agree": 0, "disagree": 0, "too_close_to_tell": 1}}, "all methods": {"on_each_member's_sign": {"agree": 2, "disagree": 0}, "on_each_pair's_order": {"agree": 0, "disagree": 0, "too_close_to_tell": 1}}, "HSE06-D3(BJ) against r²SCAN+rVV10": {"on_each_member's_sign": {"agree": 2, "disagree": 0}, "on_each_pair's_order": {"agree": 1, "disagree": 0}, "mean_difference": -0.005, "mean_absolute_difference_as_percent_of_the_mean_size": 1.2, "mean_absolute_difference_in_changes_between_members_as_percent_of_their_mean_size": 27.3}, "rev-vdW-DF2 against r²SCAN+rVV10": {"on_each_member's_sign": {"agree": 2, "disagree": 0}, "on_each_pair's_order": {"agree": 1, "disagree": 0}, "mean_difference": -0.06, "mean_absolute_difference_as_percent_of_the_mean_size": 4.7, "mean_absolute_difference_in_changes_between_members_as_percent_of_their_mean_size": 36.4}, "ωB97M-V against r²SCAN+rVV10": {"on_each_member's_sign": {"agree": 2, "disagree": 0}, "on_each_pair's_order": {"agree": 0, "disagree": 0, "too_close_to_tell": 1}, "mean_difference": 0.155, "mean_absolute_difference_as_percent_of_the_mean_size": 12.2, "mean_absolute_difference_in_changes_between_members_as_percent_of_their_mean_size": 118.2}, "CCSD(T) on a cluster against r²SCAN+rVV10": {"on_each_member's_sign": {"agree": 2, "disagree": 0}, "on_each_pair's_order": {"agree": 1, "disagree": 0}, "mean_difference": 0.205, "mean_absolute_difference_as_percent_of_the_mean_size": 16.1, "mean_absolute_difference_in_changes_between_members_as_percent_of_their_mean_size": 63.6}, "RPBE against r²SCAN+rVV10": {"on_each_member's_sign": {"agree": 2, "disagree": 0}, "on_each_pair's_order": {"agree": 1, "disagree": 0}, "mean_difference": 0.395, "mean_absolute_difference_as_percent_of_the_mean_size": 31.0, "mean_absolute_difference_in_changes_between_members_as_percent_of_their_mean_size": 300.0}}}, {"quantity": "the largest rise on the whole way from the reactants to the products, any desorption included, in eV", "methods_and_checks": ["Plane-wave PAW DFT on slabs in the DFT code, with no zero-point terms. A learned potential proposed the structures, r²SCAN+rVV10 converged them, and any other method is a single point on those. This sort of step hasn't been checked against measurements. Where 17 of our saddles' energies from the gas were set against experiments, mostly for small molecules on silicon and metals, r²SCAN+rVV10 was off by 0.38 eV on average (70% of their mean size), and too low in 16. On the same structures the error was 0.30 eV (55%) in rev-vdW-DF2, 0.28 eV (51%) in RPBE. RPBE has no dispersion term, so can put a state that dispersion binds, as it does a large adsorbed molecule, far too high. The methods' agreement is therefore also counted without it. A value “on a cluster” is a hybrid's on the slab, corrected to the named method on a cluster that is cut from it, and so isn't independent of that hybrid's."], "members": [{"member": "at a surface Ge atom", "r²SCAN+rVV10": 1.33, "CCSD(T) on a cluster": 1.5, "HSE06-D3(BJ)": 1.31, "rev-vdW-DF2": 1.25, "RPBE": 2.13, "ωB97M-V": 1.42}, {"member": "at a surface Sn atom next to Ge", "r²SCAN+rVV10": 1.22, "CCSD(T) on a cluster": 1.46, "HSE06-D3(BJ)": 1.23, "rev-vdW-DF2": 1.18, "RPBE": 1.86, "ωB97M-V": 1.44}], "agreement": {"margin": 0.03, "all methods but CCSD(T) on a cluster and RPBE": {"on_each_member's_sign": {"agree": 2, "disagree": 0}, "on_each_pair's_order": {"agree": 0, "disagree": 0, "too_close_to_tell": 1}}, "all methods": {"on_each_member's_sign": {"agree": 2, "disagree": 0}, "on_each_pair's_order": {"agree": 0, "disagree": 0, "too_close_to_tell": 1}}, "HSE06-D3(BJ) against r²SCAN+rVV10": {"on_each_member's_sign": {"agree": 2, "disagree": 0}, "on_each_pair's_order": {"agree": 1, "disagree": 0}, "mean_difference": -0.005, "mean_absolute_difference_as_percent_of_the_mean_size": 1.2, "mean_absolute_difference_in_changes_between_members_as_percent_of_their_mean_size": 27.3}, "rev-vdW-DF2 against r²SCAN+rVV10": {"on_each_member's_sign": {"agree": 2, "disagree": 0}, "on_each_pair's_order": {"agree": 1, "disagree": 0}, "mean_difference": -0.06, "mean_absolute_difference_as_percent_of_the_mean_size": 4.7, "mean_absolute_difference_in_changes_between_members_as_percent_of_their_mean_size": 36.4}, "ωB97M-V against r²SCAN+rVV10": {"on_each_member's_sign": {"agree": 2, "disagree": 0}, "on_each_pair's_order": {"agree": 0, "disagree": 0, "too_close_to_tell": 1}, "mean_difference": 0.155, "mean_absolute_difference_as_percent_of_the_mean_size": 12.2, "mean_absolute_difference_in_changes_between_members_as_percent_of_their_mean_size": 118.2}, "CCSD(T) on a cluster against r²SCAN+rVV10": {"on_each_member's_sign": {"agree": 2, "disagree": 0}, "on_each_pair's_order": {"agree": 1, "disagree": 0}, "mean_difference": 0.205, "mean_absolute_difference_as_percent_of_the_mean_size": 16.1, "mean_absolute_difference_in_changes_between_members_as_percent_of_their_mean_size": 63.6}, "RPBE against r²SCAN+rVV10": {"on_each_member's_sign": {"agree": 2, "disagree": 0}, "on_each_pair's_order": {"agree": 1, "disagree": 0}, "mean_difference": 0.72, "mean_absolute_difference_as_percent_of_the_mean_size": 56.5, "mean_absolute_difference_in_changes_between_members_as_percent_of_their_mean_size": 145.5}}}, {"quantity": "the saddle's energy from the gas, in eV", "methods_and_checks": ["Plane-wave PAW DFT on slabs in the DFT code, with no zero-point terms. A learned potential proposed the structures, r²SCAN+rVV10 converged them, and any other method is a single point on those. This sort of step hasn't been checked against measurements. Where 17 of our saddles' energies from the gas were set against experiments, mostly for small molecules on silicon and metals, r²SCAN+rVV10 was off by 0.38 eV on average (70% of their mean size), and too low in 16. On the same structures the error was 0.30 eV (55%) in rev-vdW-DF2, 0.28 eV (51%) in RPBE. RPBE has no dispersion term, so can put a state that dispersion binds, as it does a large adsorbed molecule, far too high. The methods' agreement is therefore also counted without it. A value “on a cluster” is a hybrid's on the slab, corrected to the named method on a cluster that is cut from it, and so isn't independent of that hybrid's."], "members": [{"member": "at a surface Ge atom", "r²SCAN+rVV10": 1.09, "CCSD(T) on a cluster": 1.22, "HSE06-D3(BJ)": 0.99, "rev-vdW-DF2": 1.03, "RPBE": 2.13, "ωB97M-V": 1.14}, {"member": "at a surface Sn atom next to Ge", "r²SCAN+rVV10": 0.94, "CCSD(T) on a cluster": 1.15, "HSE06-D3(BJ)": 0.89, "rev-vdW-DF2": 0.95, "RPBE": 1.86, "ωB97M-V": 1.11}], "agreement": {"margin": 0.03, "all methods but CCSD(T) on a cluster and RPBE": {"on_each_member's_sign": {"agree": 2, "disagree": 0}, "on_each_pair's_order": {"agree": 0, "disagree": 0, "too_close_to_tell": 1}}, "all methods": {"on_each_member's_sign": {"agree": 2, "disagree": 0}, "on_each_pair's_order": {"agree": 0, "disagree": 0, "too_close_to_tell": 1}}, "HSE06-D3(BJ) against r²SCAN+rVV10": {"on_each_member's_sign": {"agree": 2, "disagree": 0}, "on_each_pair's_order": {"agree": 1, "disagree": 0}, "mean_difference": -0.075, "mean_absolute_difference_as_percent_of_the_mean_size": 7.4, "mean_absolute_difference_in_changes_between_members_as_percent_of_their_mean_size": 33.3}, "rev-vdW-DF2 against r²SCAN+rVV10": {"on_each_member's_sign": {"agree": 2, "disagree": 0}, "on_each_pair's_order": {"agree": 1, "disagree": 0}, "mean_difference": -0.025, "mean_absolute_difference_as_percent_of_the_mean_size": 3.4, "mean_absolute_difference_in_changes_between_members_as_percent_of_their_mean_size": 46.7}, "ωB97M-V against r²SCAN+rVV10": {"on_each_member's_sign": {"agree": 2, "disagree": 0}, "on_each_pair's_order": {"agree": 0, "disagree": 0, "too_close_to_tell": 1}, "mean_difference": 0.11, "mean_absolute_difference_as_percent_of_the_mean_size": 10.8, "mean_absolute_difference_in_changes_between_members_as_percent_of_their_mean_size": 80.0}, "CCSD(T) on a cluster against r²SCAN+rVV10": {"on_each_member's_sign": {"agree": 2, "disagree": 0}, "on_each_pair's_order": {"agree": 1, "disagree": 0}, "mean_difference": 0.17, "mean_absolute_difference_as_percent_of_the_mean_size": 16.7, "mean_absolute_difference_in_changes_between_members_as_percent_of_their_mean_size": 53.3}, "RPBE against r²SCAN+rVV10": {"on_each_member's_sign": {"agree": 2, "disagree": 0}, "on_each_pair's_order": {"agree": 1, "disagree": 0}, "mean_difference": 0.98, "mean_absolute_difference_as_percent_of_the_mean_size": 96.6, "mean_absolute_difference_in_changes_between_members_as_percent_of_their_mean_size": 80.0}}}, {"quantity": "the adsorption energy, in eV", "methods_and_checks": ["Plane-wave PAW DFT on slabs in the DFT code, with no zero-point terms. A learned potential proposed the structures, r²SCAN+rVV10 converged them, and any other method is a single point on those. This sort of step hasn't been checked against measurements. Where 17 of our saddles' energies from the gas were set against experiments, mostly for small molecules on silicon and metals, r²SCAN+rVV10 was off by 0.38 eV on average (70% of their mean size), and too low in 16. On the same structures the error was 0.30 eV (55%) in rev-vdW-DF2, 0.28 eV (51%) in RPBE. RPBE has no dispersion term, so can put a state that dispersion binds, as it does a large adsorbed molecule, far too high. The methods' agreement is therefore also counted without it. A value “on a cluster” is a hybrid's on the slab, corrected to the named method on a cluster that is cut from it, and so isn't independent of that hybrid's."], "members": [{"member": "at a surface Ge atom", "r²SCAN+rVV10": -0.24, "CCSD(T) on a cluster": -0.28, "HSE06-D3(BJ)": -0.32, "rev-vdW-DF2": -0.21, "RPBE": 0.24, "ωB97M-V": -0.29}, {"member": "at a surface Sn atom next to Ge", "r²SCAN+rVV10": -0.27, "CCSD(T) on a cluster": -0.31, "HSE06-D3(BJ)": -0.34, "rev-vdW-DF2": -0.23, "RPBE": 0.41, "ωB97M-V": -0.33}], "agreement": {"margin": 0.03, "all methods but CCSD(T) on a cluster and RPBE": {"on_each_member's_sign": {"agree": 2, "disagree": 0}, "on_each_pair's_order": {"agree": 0, "disagree": 0, "too_close_to_tell": 1}}, "all methods": {"on_each_member's_sign": {"agree": 0, "disagree": 2}, "on_each_pair's_order": {"agree": 0, "disagree": 1}}, "HSE06-D3(BJ) against r²SCAN+rVV10": {"on_each_member's_sign": {"agree": 2, "disagree": 0}, "on_each_pair's_order": {"agree": 0, "disagree": 0, "too_close_to_tell": 1}, "mean_difference": -0.075, "mean_absolute_difference_as_percent_of_the_mean_size": 29.4, "mean_absolute_difference_in_changes_between_members_as_percent_of_their_mean_size": 33.3}, "rev-vdW-DF2 against r²SCAN+rVV10": {"on_each_member's_sign": {"agree": 2, "disagree": 0}, "on_each_pair's_order": {"agree": 0, "disagree": 0, "too_close_to_tell": 1}, "mean_difference": 0.035, "mean_absolute_difference_as_percent_of_the_mean_size": 13.7, "mean_absolute_difference_in_changes_between_members_as_percent_of_their_mean_size": 33.3}, "ωB97M-V against r²SCAN+rVV10": {"on_each_member's_sign": {"agree": 2, "disagree": 0}, "on_each_pair's_order": {"agree": 0, "disagree": 0, "too_close_to_tell": 1}, "mean_difference": -0.055, "mean_absolute_difference_as_percent_of_the_mean_size": 21.6, "mean_absolute_difference_in_changes_between_members_as_percent_of_their_mean_size": 33.3}, "CCSD(T) on a cluster against r²SCAN+rVV10": {"on_each_member's_sign": {"agree": 2, "disagree": 0}, "on_each_pair's_order": {"agree": 0, "disagree": 0, "too_close_to_tell": 1}, "mean_difference": -0.04, "mean_absolute_difference_as_percent_of_the_mean_size": 15.7, "mean_absolute_difference_in_changes_between_members_as_percent_of_their_mean_size": 0.0}, "RPBE against r²SCAN+rVV10": {"on_each_member's_sign": {"agree": 0, "disagree": 2}, "on_each_pair's_order": {"agree": 0, "disagree": 0, "too_close_to_tell": 1}, "mean_difference": 0.58, "mean_absolute_difference_as_percent_of_the_mean_size": 227.5, "mean_absolute_difference_in_changes_between_members_as_percent_of_their_mean_size": 666.7}}}, {"quantity": "the reaction energy, in eV", "methods_and_checks": ["Plane-wave PAW DFT on slabs in the DFT code, with no zero-point terms. A learned potential proposed the structures, r²SCAN+rVV10 converged them, and any other method is a single point on those. This sort of step hasn't been checked against measurements. Where 17 of our saddles' energies from the gas were set against experiments, mostly for small molecules on silicon and metals, r²SCAN+rVV10 was off by 0.38 eV on average (70% of their mean size), and too low in 16. On the same structures the error was 0.30 eV (55%) in rev-vdW-DF2, 0.28 eV (51%) in RPBE. RPBE has no dispersion term, so can put a state that dispersion binds, as it does a large adsorbed molecule, far too high. The methods' agreement is therefore also counted without it. A value “on a cluster” is a hybrid's on the slab, corrected to the named method on a cluster that is cut from it, and so isn't independent of that hybrid's."], "members": [{"member": "at a surface Ge atom", "r²SCAN+rVV10": -0.32, "CCSD(T) on a cluster": -0.36, "HSE06-D3(BJ)": -0.26, "rev-vdW-DF2": -0.25, "RPBE": -0.37, "ωB97M-V": -0.35}, {"member": "at a surface Sn atom next to Ge", "r²SCAN+rVV10": -0.15, "CCSD(T) on a cluster": -0.18, "HSE06-D3(BJ)": -0.11, "rev-vdW-DF2": -0.11, "RPBE": -0.19, "ωB97M-V": -0.2}], "agreement": {"margin": 0.03, "all methods but CCSD(T) on a cluster and RPBE": {"on_each_member's_sign": {"agree": 2, "disagree": 0}, "on_each_pair's_order": {"agree": 1, "disagree": 0}}, "all methods": {"on_each_member's_sign": {"agree": 2, "disagree": 0}, "on_each_pair's_order": {"agree": 1, "disagree": 0}}, "HSE06-D3(BJ) against r²SCAN+rVV10": {"on_each_member's_sign": {"agree": 2, "disagree": 0}, "on_each_pair's_order": {"agree": 1, "disagree": 0}, "mean_difference": 0.05, "mean_absolute_difference_as_percent_of_the_mean_size": 21.3, "mean_absolute_difference_in_changes_between_members_as_percent_of_their_mean_size": 11.8}, "rev-vdW-DF2 against r²SCAN+rVV10": {"on_each_member's_sign": {"agree": 2, "disagree": 0}, "on_each_pair's_order": {"agree": 1, "disagree": 0}, "mean_difference": 0.055, "mean_absolute_difference_as_percent_of_the_mean_size": 23.4, "mean_absolute_difference_in_changes_between_members_as_percent_of_their_mean_size": 17.6}, "ωB97M-V against r²SCAN+rVV10": {"on_each_member's_sign": {"agree": 2, "disagree": 0}, "on_each_pair's_order": {"agree": 1, "disagree": 0}, "mean_difference": -0.04, "mean_absolute_difference_as_percent_of_the_mean_size": 17.0, "mean_absolute_difference_in_changes_between_members_as_percent_of_their_mean_size": 11.8}, "CCSD(T) on a cluster against r²SCAN+rVV10": {"on_each_member's_sign": {"agree": 2, "disagree": 0}, "on_each_pair's_order": {"agree": 1, "disagree": 0}, "mean_difference": -0.035, "mean_absolute_difference_as_percent_of_the_mean_size": 14.9, "mean_absolute_difference_in_changes_between_members_as_percent_of_their_mean_size": 5.9}, "RPBE against r²SCAN+rVV10": {"on_each_member's_sign": {"agree": 2, "disagree": 0}, "on_each_pair's_order": {"agree": 1, "disagree": 0}, "mean_difference": -0.045, "mean_absolute_difference_as_percent_of_the_mean_size": 19.1, "mean_absolute_difference_in_changes_between_members_as_percent_of_their_mean_size": 5.9}}}]}